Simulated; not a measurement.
{"subject": "a clean grain boundary", "material": "Ti (hcp)", "boundary": "(10-16)[1-210] symmetric tilt boundary", "method": "Plane-wave PAW DFT in our DFT code, at 0 K, without vibrations or spin–orbit coupling. The cell is a periodic bicrystal of 80 atoms, with two equivalent boundaries about 15 Å apart. r²SCAN relaxed its atoms (to 0.01 eV/Å, from a shaken start in place of the program's test for saddles) and its third vector, with the other two held at r²SCAN's bulk lattice. The boundary's energy is the bicrystal's excess over the perfect crystal, on the same k-points in the plane. The work of separation is the energy to part one boundary into two faces in the same repeat, so it has no plastic work and no larger reconstruction. The faces are as the cut leaves them, and may keep part of the boundary. r²SCAN relaxed the faces on a coarser mesh, and their energy is on the bicrystal's. The values in PBEsol and RPBE are single points on r²SCAN's structures, scaled evenly to each method's own bulk volume. The bicrystal's mesh has 80 k-points, a Gaussian smearing of 0.15 eV is extrapolated to none, and the smooth cutoff's middle is 450 eV in r²SCAN, 450 eV in PBEsol and 450 eV in RPBE. The search for lower electronic states was on for these energies.", "search": "Potentials only proposed the structures. 1,129 trials, many with annealing, varied the grains' slide and the boundary's number of atoms, in repeats of up to 2 coincidence cells. Most ran on the learned potential NEP89, and the learned potential PET-MAD ranked the best. The first two searches, which were independent, ended on the same energy. r²SCAN relaxed 3 candidates, and this is the lowest that ended soundly, or the simplest within 0.003 J/m² plus 0.7% of it. The cut is the weakest that the potential found among 62 flat and wavy ones, with the two weakest compared in r²SCAN.", "lab_check": "This sort missed its lab check, of clean boundaries in metals. The median of three of our higher-energy boundaries stood for a polycrystal. The energies were measured hot, and ours are at 0 K. Works of separation are unchecked.", "our_tests": "These are of samples from all our crystals. Of 62 boundaries searched again, about three times as long and from other seeds, 4 fell by 3 to 5% in energy and no other by over 1%. In 30, grains 1.7 times as thick changed the energy by 1.3% on average (at most 6.5%), and the excess volume by 0.03 Å (10% of its mean). Relaxing 13 again, with no symmetry and the program's own tolerances and test for saddles, left 12 within 0.5%, while one grain of the other transformed. On six, VASP's r²SCAN was within 3% of our DFT code's in the work of separation, and in the energy within 4%, or 0.003 J/m² for a twin of 0.02.", "doubts": ["In our r²SCAN single points the ω phase lies about 15 meV an atom below hcp, so an ω-like core would be favoured."], "geometry": {"relation": "The upper grain is the lower one turned by 180° about the boundary's normal.", "disorientation_deg": 34, "lower_grain's_directions": {"x": "[1-210]", "y": "[30-3-1]"}, "r²SCAN_lattice_constants_A": [2.936, 2.936, 4.638], "in_series": ["symmetric tilt about [1-210], at 34° (the tilt angle, which is 0° on (0001))"]}, "boundary_energy_J_m2": {"r²SCAN": 0.861, "PBEsol": 0.8, "RPBE": 0.784}, "work_of_separation_J_m2": {"r²SCAN": 3.41, "PBEsol": 3.72, "RPBE": 3.01}, "agreement": "The methods agree on the sign of the boundary's energy, and span 9% of r²SCAN's value. The methods agree on the sign of the work of separation, and span 21% of r²SCAN's value.", "r²SCAN_plain_faces": {"about": "r²SCAN relaxed the perfect crystal's slab, 14 Å thick or more and in its smallest repeat, at the flat cut on this plane that the potential found weakest. Where the grains' planes differ, it's the mean of their two slabs. The work to those faces is the work of that cleaving less the boundary's energy.", "work_of_cleaving_the_perfect_crystal_J_m2": 4.27, "work_of_separation_to_those_faces_J_m2": 3.41}, "r²SCAN_form": {"about": "A bond joins atoms within 3.52 Å. An atom is disturbed if its nearest shells, of twelve or more atoms, lie, as a root mean square, over a tenth of the shortest bond from their places in either grain. A hole's radius is the distance from its middle to the nearest nucleus. Counts are for one boundary.", "excess_volume_A3_per_A2": 0.06, "repeat_in_coincidence_cells": 1, "repeat's_area_A2": 46.8, "the_boundary's_plane_is": "no mirror or glide plane", "disturbed_atoms_per_nm2": 29.9, "net_bonds_missing_per_nm2": 0.0, "bonds_cut_in_separation_per_nm2": 47.0, "shortest_distances_A": {"bicrystal": {"Ti–Ti": 2.61}, "bulk": {"Ti–Ti": 2.87}}, "roomiest_hole's_radius_A": {"bicrystal": 2.06, "bulk": 2.05}}, "r²SCAN_sites": {"about": "The 12 most disturbed of the boundary's unlike sites, and then the bulk's.", "columns": ["element", "height_over_the_boundary_A", "in_each_repeat", "bonds", "shortest_bond_A", "mean_bond_A", "voronoi_volume_A3", "moment_muB"], "rows": [["Ti", 1.29, 2, 11, 2.61, 2.85, 16.2, 0.03], ["Ti", 1.11, 2, 13, 2.61, 3.04, 18.6, 0.36], ["Ti", 2.29, 2, 11, 2.61, 2.82, 16.1, -0.06], ["Ti", 0.12, 2, 11, 2.61, 2.87, 17.2, 0.02], ["Ti", 0.35, 2, 13, 2.72, 3.0, 18.2, -0.1], ["Ti", 2.52, 2, 13, 2.69, 3.01, 18.5, 0.17], ["Ti", 1.79, 2, 12, 2.76, 2.91, 17.3, -0.03], ["Ti", 4.04, 2, 12, 2.74, 2.89, 17.0, -0.03], ["Ti", 3.09, 2, 12, 2.83, 2.94, 17.9, -0.1], ["Ti", 3.58, 2, 12, 2.72, 2.89, 16.9, -0.03], ["Ti", 4.71, 2, 12, 2.63, 2.92, 17.5, -0.03], ["Ti", 2.45, 2, 12, 2.76, 2.91, 17.4, 0.01], ["Ti", "bulk", null, 12, 2.87, 2.9, 17.3, 0.0]]}, "r²SCAN_other_forms": [{"repeat_in_coincidence_cells": 1, "boundary_energy_J_m2": 0.888, "excess_volume_A3_per_A2": 0.01}, {"repeat_in_coincidence_cells": 1, "boundary_energy_J_m2": 0.893, "excess_volume_A3_per_A2": 0.0}], "r²SCAN_structure": {"about": "The relaxed bicrystal, in Cartesian Å. One boundary lies at z = 14.85, and the other at about 0.", "cell": [[2.936, 0.0, 0.0], [0.0, 15.944, 0.0], [0.0, 0.0, 29.708]], "atoms": ["Ti 0.66 14.67 0.12", "Ti 2.23 9.16 0.35", "Ti 1.14 11.81 1.11", "Ti 0.88 2.94 1.29", "Ti 2.31 5.25 1.79", "Ti 2.29 14.03 2.29", "Ti 0.87 7.72 2.45", "Ti 0.89 0.55 2.52", "Ti 2.44 10.18 3.09", "Ti 2.34 2.96 3.58", "Ti 0.84 12.49 4.04", "Ti 0.86 5.41 4.21", "Ti 2.35 15.06 4.71", "Ti 2.34 7.85 4.91", "Ti 0.87 1.45 5.51", "Ti 0.91 10.25 5.64", "Ti 2.34 3.92 6.21", "Ti 2.33 12.70 6.48", "Ti 0.87 6.37 6.90", "Ti 0.88 15.12 7.19", "Ti 2.35 8.79 7.66", "Ti 2.34 1.61 7.95", "Ti 0.86 11.22 8.38", "Ti 0.87 4.05 8.64", "Ti 2.37 13.66 9.21", "Ti 2.34 6.52 9.34", "Ti 0.87 0.12 9.94", "Ti 0.88 8.86 10.15", "Ti 2.33 2.56 10.64", "Ti 2.31 11.42 10.82", "Ti 0.88 5.01 11.27", "Ti 0.97 13.73 11.77", "Ti 2.35 7.42 12.34", "Ti 2.34 0.25 12.41", "Ti 0.82 9.88 12.57", "Ti 0.84 2.72 13.07", "Ti 2.35 5.03 13.57", "Ti 2.60 12.10 13.75", "Ti 0.77 14.76 14.50", "Ti 2.12 9.25 14.74", "Ti 2.28 1.27 14.97", "Ti 0.70 6.79 15.21", "Ti 1.80 4.13 15.96", "Ti 2.05 13.01 16.14", "Ti 0.63 10.69 16.64", "Ti 0.65 1.91 17.14", "Ti 2.06 8.22 17.30", "Ti 2.05 15.40 17.37", "Ti 0.50 5.76 17.94", "Ti 0.59 12.98 18.44", "Ti 2.09 3.45 18.89", "Ti 2.07 10.53 19.07", "Ti 0.59 0.88 19.56", "Ti 0.60 8.09 19.77", "Ti 2.06 14.49 20.37", "Ti 2.03 5.69 20.50", "Ti 0.59 12.02 21.07", "Ti 0.61 3.25 21.33", "Ti 2.06 9.58 21.76", "Ti 2.05 0.82 22.05", "Ti 0.58 7.15 22.51", "Ti 0.59 14.34 22.81", "Ti 2.08 4.73 23.23", "Ti 2.06 11.89 23.50", "Ti 0.56 2.28 24.06", "Ti 0.59 9.43 24.19", "Ti 2.07 15.83 24.79", "Ti 2.06 7.09 25.00", "Ti 0.61 13.38 25.49", "Ti 0.63 4.52 25.67", "Ti 2.06 10.93 26.13", "Ti 1.96 2.21 26.62", "Ti 0.58 8.52 27.19", "Ti 0.59 15.70 27.26", "Ti 2.11 6.06 27.42", "Ti 2.09 13.22 27.92", "Ti 0.59 10.91 28.42", "Ti 0.33 3.84 28.60", "Ti 2.17 1.18 29.35", "Ti 0.81 6.70 29.59"]}, "notes_on_the_results": {"doubts": ["In r²SCAN the bicrystal is spin-polarised.", "In r²SCAN, PBEsol and RPBE the cleaved cell is spin-polarised."]}, "run_times": ["search for the boundary's low forms, on the learned potential NEP89 (in LAMMPS) and the learned potential PET-MAD, 2 runs: 309 to 486 s each on 16 vCPUs (AMD EPYC).", "r²SCAN relaxation of the bulk, in our DFT code (2 atoms): 21 s on 16 vCPUs (AMD EPYC).", "r²SCAN relaxation of one form of the boundary, with single points of it and of the perfect crystal, in our DFT code, 3 runs (68 to 80 atoms): 380 to 806 s each on 16 vCPUs (AMD EPYC, Intel Xeon).", "r²SCAN single points of the bicrystal and the perfect crystal, in our DFT code (80 atoms): 4,586 s on 16 vCPUs (Intel Xeon).", "search for the weakest cut, on the learned potential PET-MAD (80 atoms): 75 s on 16 vCPUs (AMD EPYC).", "r²SCAN relaxation and single point of the cleaved cell, in our DFT code, in which at least one calculation stopped for want of memory, 2 runs (80 atoms): 15,548 to 23,372 s each on 16 vCPUs (Intel Xeon).", "r²SCAN relaxation and single point of the cleaved cell, in our DFT code, 3 runs (38 to 80 atoms): 122 to 583 s each on one H100.", "PBEsol relaxation of the bulk, in our DFT code (2 atoms): 16 s on 16 vCPUs (AMD EPYC).", "PBEsol single points of the bicrystal and the perfect crystal, in our DFT code (80 atoms): 23 s on one H100.", "PBEsol single point of the cleaved cell, in our DFT code (80 atoms): 48 s on one H100.", "RPBE relaxation of the bulk, in our DFT code (2 atoms): 20 s on 16 vCPUs (AMD EPYC).", "RPBE single points of the bicrystal and the perfect crystal, in our DFT code (80 atoms): 26 s on one H100.", "RPBE single point of the cleaved cell, in our DFT code (80 atoms): 108 s on one H100.", "r²SCAN single points of the bicrystal and the perfect crystal, in our DFT code, 2 runs (68 to 70 atoms): 80 to 109 s each on one H100.", "search for the perfect crystal's weakest flat cut, on the learned potential PET-MAD (38 atoms): 38 s on 8 vCPUs (AMD EPYC)."]}